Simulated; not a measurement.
{"formula": "NbO2F", "space_group": "Cc", "property": "electronic permittivity and Born charges", "method": {"name": "HSE06 perturbation theory, with the ions held, on the structure from r²SCAN", "program": "dft", "known_error": "In our tests of HSE06 on 19 crystals without moments, the electronic permittivity was typically 2% from the measured one, and at worst 35% too low."}, "notes": ["The indices and the reflectance, at normal incidence, hold well below the gap and above the vibrations, and the polarisability is by Clausius and Mossotti's relation. A single permittivity is a mean over directions, and the single index and the reflectance follow from the mean electronic permittivity. The principal indices are listed lowest first, and the birefringence is their spread.", "Tensors have x along a and y in the plane of a and b, and a Born tensor is that of the atom at its site's listed position, with a row for each direction of the field. An element's sites are numbered in the structure's order.", "The structure's stability wasn't tested in HSE06.", "The remaining notes are on the crystal's structure and ground state.", "The gap in r²SCAN is typically 20 to 30% too narrow, by our tests."], "values": {"electronic_permittivity": 3.93, "refractive_index": 1.98, "principal_refractive_indices": [1.812, 1.997, 2.126], "birefringence": 0.315, "reflectance_below_the_gap": 0.109, "electronic_polarisability_Å3_per_formula_unit": 6.99, "electronic_permittivity_tensor": [[4.34, 0, 0.25], [0, 3.28, 0], [0.25, 0, 4.17]], "born_charges_e": [{"site": "Nb", "mean": 7.58, "tensor": [[8.4, 0.8, 0.39], [-0.68, 6.24, -0.09], [0.44, -0.1, 8.1]]}, {"site": "O1", "mean": -3.0, "tensor": [[-2.47, 1.95, 1.83], [1.39, -2.9, -1.96], [1.79, -2.73, -3.63]]}, {"site": "O2", "mean": -2.94, "tensor": [[-4.75, -0.38, -2.69], [-1.01, -1.08, -0.74], [-2.69, -0.3, -2.99]]}, {"site": "F", "mean": -1.64, "tensor": [[-1.18, -0.7, 0.46], [-0.79, -2.26, 1.12], [0.46, 0.97, -1.48]]}]}, "structure": {"cell": {"a": 9.389, "b": 5.545, "c": 5.595, "beta": 125.55}, "sites": [["Nb", "4a", 0, 0.2183, 0], ["O", "4a", 0.0391, 0.0274, 0.7668], ["O", "4a", 0.2614, 0.3016, 0.2713], ["F", "4a", 0.4859, 0.0246, 0.7671]], "relaxed_in": "r²SCAN", "starting_structure": "a calculated one from the Materials Project"}, "ground_state": {"method": "r²SCAN", "program": "dft", "energy_above_hull_meV_per_atom": 37, "magnetic_order": "none"}, "notes_on_the_results": {"notes": ["The remaining notes are on the crystal's structure and ground state.", "The crystal lies 37 meV per atom above another structure of this formula, one from our own calculations in space group P3_121."]}, "run_times": {"this_property": ["HSE06 single point (8 atoms, 48 k-points): 9 s on 16 vCPUs (AMD EPYC).", "HSE06 DFPT permittivity and Born charges with their ground state (8 atoms, 48 k-points, further k-points of its own for the field's response): 42 s on 16 vCPUs (AMD EPYC).", "Together these used 14 vCPU-minutes."]}}